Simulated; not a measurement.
{"formula": "YNi5Ge2", "space_group": "Immm", "property": "plasma frequency and Fermi velocity", "method": {"name": "r²SCAN", "program": "The DFT code and BoltzTraP2 26.3.1", "known_error": "In our tests on 28 metals, its plasma frequencies missed the measured ones by 13% in the median and were mostly too high, most of all in the magnets Fe and FeSn, at 1.7 and 2.6 times the measured."}, "notes": ["BoltzTraP2 interpolated the bands from 2044 irreducible k-points. The sums over the Fermi surface are at 300 K, without spin–orbit coupling. The plasma frequency is Drude's, unscreened. All electrons are taken to have one mean free path λ, which isn't calculated. Correlations that make electrons heavier are left out."], "structure": {"cell": {"a": 3.634, "b": 6.614, "c": 9.175}, "sites": [["Y", "2a", 0, 0, 0], ["Ni", "2d", 0.5, 0, 0.5], ["Ni", "8l", 0, 0.1861, 0.3592], ["Ge", "4j", 0.5, 0, 0.2509]], "relaxed_in": "r²SCAN", "starting_structure": "a calculated one from the Alexandria database"}, "values": {"plasma_frequency_eV": 3.09, "rms_fermi_velocity_1e5_m_per_s": 2.87, "resistivity_times_mean_free_path_1e-16_ohm_m2": 17.4, "lowest_plasma_frequency_eV": 2.82, "highest_plasma_frequency_eV": 3.27, "resistivity_times_mean_free_path_along_best_axis_1e-16_ohm_m2": 15.3, "resistivity_times_mean_free_path_along_worst_axis_1e-16_ohm_m2": 20.9}, "ground_state": {"method": "r²SCAN", "program": "dft", "energy_above_hull_meV_per_atom": 54, "magnetic_order": "none"}, "notes_on_the_results": {"notes": ["The plasma frequency is 3.27 eV along b, 3.16 along a and 2.82 along c, with a root mean square of 3.09. On their own k-mesh, these sums have 0.61 states per eV and atom at the Fermi level.", "The resistivity times λ is 15.3 × 10⁻¹⁶ Ω m² along b, 17.0 along a and 20.9 along c, with a harmonic mean of 17.4."]}, "run_times": {"this_property": ["r²SCAN single point with band energies (8 atoms, 432 k-points, bands at 120 k-points): 19 s on 4 vCPUs (Intel Xeon).", "r²SCAN single point with band energies, 7 runs (8 atoms, 432 k-points): from 8 s (bands at 832 k-points) to 35 s (bands at 1,022 k-points) on 16 vCPUs, summing to 2.1 min.", "BoltzTraP2, band interpolation and Boltzmann transport, 4 runs (8 atoms, 7 bands): from 3 s (120 irreducible k-points) to 18 s (2,044 irreducible k-points) on 4 vCPUs (Intel Xeon), summing to 29 s.", "Together these used 37 vCPU-minutes."]}}